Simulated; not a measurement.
{"formula": "NiNb2O6", "space_group": "P1", "property": "surface energy and band edges", "of": {"face": "(1 1 1)", "terminations": ["O, with 2 O at 0.50 Å beneath it as cut", "Ni, with O at 0.29 Å beneath it as cut"]}, "method": {"name": "r²SCAN+U (U = 2.4 eV on Ni) on a slab", "program": "dft"}, "notes": ["The cut breaks 8.6 Ni–O (2.05 to 2.15 Å) and 6.5 Nb–O (1.91 to 2.11 Å) bonds per nm², for the two new faces together.", "The slab's two sides differ, so its energy and stress are their means, and any pair of numbers is in the order of the terminations.", "With a U, the d or f electrons at a face may have several states, and no other was sought.", "The slab is bare and stoichiometric. A learned potential (PET-OMat) chose its cut.", "The remaining notes are on the crystal's structure and ground state.", "In our tests on oxides of divalent Mn or Ni, the gap in r²SCAN with a U was mostly too narrow, by up to 1.8 eV.", "r²SCAN+U can choose the wrong magnetic order, or give one to a crystal that really has none."], "caution": "Some of these results are doubtful; see the notes after them.", "values": {"mean_surface_energy_J_per_m2": null, "ionisation_energy_eV": null, "electron_affinity_eV": null}, "structure": {"cell": {"a": 5.612, "b": 5.613, "c": 7.392, "alpha": 71.95, "beta": 72, "gamma": 71.85}, "sites": [["Ni", "1a", 0, 0, 0], ["Ni", "1a", 0.3181, 0.3188, 0.676], ["Nb", "1a", 0.0201, 0.9939, 0.5262], ["Nb", "1a", 0.3257, 0.3003, 0.1546], ["Nb", "1a", 0.6588, 0.66, 0.8121], ["Nb", "1a", 0.674, 0.636, 0.3203], ["O", "1a", 0.0222, 0.6189, 0.1776], ["O", "1a", 0.0942, 0.093, 0.2145], ["O", "1a", 0.2306, 0.2302, 0.4594], ["O", "1a", 0.3103, 0.7051, 0.5], ["O", "1a", 0.3651, 0.9463, 0.8361], ["O", "1a", 0.423, 0.4236, 0.8777], ["O", "1a", 0.558, 0.5536, 0.1354], ["O", "1a", 0.6204, 0.0175, 0.1785], ["O", "1a", 0.7058, 0.307, 0.5003], ["O", "1a", 0.7749, 0.7731, 0.5305], ["O", "1a", 0.8895, 0.8877, 0.7988], ["O", "1a", 0.9451, 0.3656, 0.836]], "relaxed_in": "r²SCAN+U (U = 2.4 eV on Ni)", "starting_structure": "a calculated one from the Alexandria database", "slab": {"atoms": 90, "thickness_A": 22.0, "surface_cell": {"a": 6.59, "b": 7.77, "gamma": 115.0}}}, "ground_state": {"method": "r²SCAN+U", "program": "dft", "energy_above_hull_meV_per_atom": 62, "magnetic_order": "ferrimagnetic"}, "notes_on_the_results": {"notes": ["As cut, the slab has an electric field inside, from a polar cut or from charge that passes between its sides, and it wasn't relaxed. Another termination of this face needn't have one. Such a field tilts a slab's levels, and makes its energy depend on its thickness. So its figures are unreliable, and none is given as a value.", "The remaining notes are on the crystal's structure and ground state.", "The crystal lies 62 meV per atom above another structure of this formula, a measured one (COD 2002316) in space group Pbcn.", "Its opposed Ni moments are equal, as in an antiferromagnet, and it counts as ferrimagnetic only because no symmetry relates their sites."], "on_the_method": {"known_error": "None applies, since it gives no value."}}, "run_times": {"this_property": ["The learned potential PET-OMat, first guess at the structure, which DFT may not use (18 atoms): 17 s on 4 vCPUs (AMD EPYC).", "The learned potential PET-OMat, screening and relaxations of candidate slabs, 4 runs: from 63 s (at most 96 atoms, 1 face) to 8.6 min (at most 96 atoms, 15 faces) on 16 vCPUs, summing to 15 min.", "r²SCAN+U single point, 13 runs (spin-polarised): from 10 s (18 atoms, 72 k-points) to 34 min (90 atoms, 63 k-points, cell with vacuum) on 16 vCPUs, summing to 1.8 h.", "r²SCAN+U single point (108 atoms, 54 k-points, spin-polarised, cell with vacuum): 23 min on 32 vCPUs (Intel Xeon).", "r²SCAN+U single point with band energies (18 atoms, 48 k-points, bands at 1 k-point, spin-polarised): 19 s on 16 vCPUs (Intel Xeon).", "HSE06 single point with band energies (18 atoms, 48 k-points, bands at 4 k-points, spin-polarised): 2.3 min on 16 vCPUs (Intel Xeon).", "Together these used 45 vCPU-hours.", "These runs were for 4 cuts of its faces together."]}}